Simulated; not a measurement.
{"formula": "Ba2ErCl7", "space_group": "P2_1/c", "property": "large polarons", "method": {"name": "r²SCAN+rVV10, by Fröhlich's model and Feynman's solution of it, from the band masses, the Born charges and the vibrations at Γ, with the response to a field in r²SCAN", "program": "our DFT code", "known_error": "In our tests on six simple semiconductors and halides, the electrons' coupling lay within 20% of the value that follows from measurements in five (listed by Devreese, arXiv:cond-mat/0004497) and was half of it in CuCl (whose measured phonon we took from memory), and holes, edges of d or f bands and compounds of Pb, Bi or Po weren't tested; none of those tests used our PAW files with 4f in the core."}, "notes": ["With 4f held in the core, the band edges are those of the other electrons, and the real crystal may have a 4f level between them.", "Masses are in electron masses, at the polar phonons' energy from each band edge, and α is the Fröhlich coupling. The model leaves out short-range forces, which can trap a carrier whatever its α.", "Here k is in the reciprocal vectors of the cell that is given.", "The remaining notes are on the crystal's structure and ground state.", "Er is calculated as trivalent, with its 4f electrons held in the core, so their moment and levels are left out. Its PAW file is pslibrary's, regenerated with an added f projector that was set by agreement with VASP.", "The gap in r²SCAN+rVV10 is usually too narrow, but the 4f levels that are left out, above all Pr's and Tb's, can really lie inside a wide gap, and make the real one narrower still."], "caution": "The crystal's structure or ground state is in some doubt; see the notes after the results.", "values": {"electron_frohlich_coupling": 10.9, "electron_polaron_binding_meV": null, "electron_polaron_mass_m_e": null, "hole_frohlich_coupling": null, "hole_polaron_binding_meV": null, "hole_polaron_mass_m_e": null, "mean_longitudinal_polar_phonon_meV": 25}, "structure": {"cell": {"a": 6.74, "b": 15.465, "c": 10.463, "beta": 90.56}, "sites": [["Ba", "4e", 0.2363, 0.0611, 0.3238], ["Ba", "4e", 0.2366, 0.7201, 0.4506], ["Er", "4e", 0.283, 0.1268, 0.782], ["Cl", "4e", 0.0116, 0.2429, 0.3022], ["Cl", "4e", 0.0131, 0.105, 0.586], ["Cl", "4e", 0.2094, 0.5408, 0.2861], ["Cl", "4e", 0.2114, 0.1396, 0.0296], ["Cl", "4e", 0.3678, 0.5701, 0.6225], ["Cl", "4e", 0.5001, 0.2284, 0.2961], ["Cl", "4e", 0.4977, 0.6044, 0.9287]], "relaxed_in": "r²SCAN+rVV10", "starting_structure": "a measured one from the Crystallography Open Database"}, "ground_state": {"method": "r²SCAN+rVV10", "program": "our DFT code", "energy_above_hull_meV_per_atom": 0, "magnetic_order_without_4f_moments": "none"}, "notes_on_the_results": {"notes": ["ε∞ is 3.18 and ε₀ is 8.71, and 1/ε∞ − 1/ε₀, as a mean over directions, is 0.200. The longitudinal polar modes that screen most lie between 13 and 32 meV.", "Electrons, at the zone-boundary point k = (0.5, 0, 0): the conductivity mass is 4.5, and α uses ⟨√m⟩² = 5.3. Summed over the polar modes, α is 10.91, and with a mean phonon of 25 meV the length √(ħ/2mω) is 5.4 Å. The polaron is bound by 385 meV, and its mass is 2100. With the band's anisotropy, the coupling is taken to add to the polaron's mass as α = 13.36 would in a round band. By direction and band, the masses run from about 2.5 to 16 or more, so one mass stands for them only roughly. The polaron's binding and mass count as no value, since so strongly coupled a carrier may well trap itself and hop, which a large polaron's model doesn't describe.", "Holes, at Γ: the conductivity mass is 0.66, and α uses ⟨√m⟩² = 9.6, over 2 bands. Summed over the polar modes, α is 14.76, and with a mean phonon of 25 meV the length √(ħ/2mω) is 4.0 Å. The polaron is bound by 643 meV, and its mass is 6.2. With the band's anisotropy, the coupling is taken to add to the polaron's mass as α = 6.44 would in a round band. The bands' mixing, which is left out, would make the polaron heavier. By direction and band, the masses run from about 2.2 to 70 or more, so one mass stands for them only roughly. The polaron's binding and mass are unsure, since so strongly coupled a carrier may well trap itself and hop, which a large polaron's model doesn't describe. None of these numbers for the holes counts as a value, since in some directions their band turns back short of the energy at which its mass is fitted, which can make the conductivity mass several times too light, and since in r²SCAN+rVV10 another valley at the zone-boundary point k = (0, 0.5, 0.5), or a flat stretch of the band, lies within 0.05 eV of their edge, and the model leaves that out.", "The remaining notes are on the crystal's structure and ground state.", "Learned potentials relaxed some other structures of this formula and put them higher, and DFT didn't calculate them, so one may still be lower."]}, "run_times": {"this_property": ["Our DFT code, r²SCAN+rVV10 finite-difference Γ-point phonons with their ground state (40 atoms, 12 k-points): 1.7 h on 16 vCPUs (Intel Xeon).", "Our DFT code, r²SCAN DFPT permittivity and Born charges with their ground state (40 atoms, 12 k-points): 15 min on 16 vCPUs (Intel Xeon).", "Our DFT code, r²SCAN+rVV10 single point with band energies, 4 runs (40 atoms, 12 k-points): from 12 s (bands at 5 k-points) to 4.5 min (bands at 105 k-points) on 16 vCPUs (Intel Xeon), summing to 7.5 min.", "Together these used 34 vCPU-hours."]}}